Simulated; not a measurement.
{"formula": "C8H8DyNO9", "space_group": "P-1", "property": "band gap", "method": {"name": "HSE06, without phonons or spin–orbit coupling", "program": "our DFT code", "known_error": "In our tests on six semiconductors with 4f electrons in the core, HSE06's gap was narrower than the measured one, mostly an edge of absorption, by 0.35 eV on average and by up to 0.6."}, "notes": ["Real 4f levels can lie within the gap, and absorb light below it.", "Coordinates of k are in the reciprocal axes of the conventional cell.", "The remaining notes are on the crystal's structure and ground state.", "Dy is calculated as trivalent, with its 4f electrons held in the core, so their moment and levels are left out. Its PAW file is pslibrary's, regenerated with an added f projector that was set by agreement with VASP."], "values": {"band_gap_eV": 3.84, "gap_type": "indirect", "valence_top_at": "Γ", "conduction_bottom_at": "zone-boundary point k = (0.5, 0, 0.5)", "least_direct_gap_eV": 3.93, "least_direct_gap_at": "zone-boundary point k = (0.5, 0, 0.5)"}, "structure": {"cell": {"a": 6.383, "b": 9.521, "c": 9.585, "alpha": 72.32, "beta": 78.04, "gamma": 80.44}, "sites": [["N", "2i", 0.2311, 0.0539, 0.4556], ["H", "2i", 0.058, 0.3545, 0.7105], ["H", "2i", 0.0186, 0.4046, 0.3397], ["H", "2i", 0.0342, 0.248, 0.8666], ["H", "2i", 0.1008, 0.3344, 0.0998], ["H", "2i", 0.1163, 0.2111, 0.5677], ["H", "2i", 0.2654, 0.9817, 0.555], ["H", "2i", 0.2747, 1.0053, 0.8047], ["H", "2i", 0.298, 0.8402, 0.8175], ["Dy", "2i", 0.4111, 0.7116, 0.2004], ["C", "2i", 0.091, 0.2955, 0.3342], ["C", "2i", 0.1374, 0.2549, 0.2023], ["C", "2i", 0.143, 0.1912, 0.4599], ["C", "2i", 0.2258, 0.1132, 0.1977], ["C", "2i", 0.272, 0.0046, 0.331], ["C", "2i", 0.2668, 0.0742, 0.0562], ["C", "2i", 0.382, 0.4828, 0.5178], ["C", "2i", 0.4462, 0.5597, 0.9394], ["O", "2i", 0.0514, 0.6944, 0.2095], ["O", "2i", 0.262, 0.5535, 0.4265], ["O", "2i", 0.2642, 0.9376, 0.7495], ["O", "2i", 0.2787, 0.1806, 0.9355], ["O", "2i", 0.2863, 0.9416, 0.055], ["O", "2i", 0.3292, 0.3853, 0.6373], ["O", "2i", 0.3476, 0.871, 0.3451], ["O", "2i", 0.3806, 0.6825, 0.9659], ["O", "2i", 0.4333, 0.5249, 0.8261]], "relaxed_in": "r²SCAN+rVV10", "starting_structure": "a measured one from the Crystallography Open Database"}, "ground_state": {"method": "r²SCAN+rVV10", "program": "our DFT code", "energy_above_hull_meV_per_atom": 113, "band_gap_eV": 3.03, "magnetic_order_without_4f_moments": "none"}, "run_times": {"this_property": ["Our DFT code, HSE06 single point with band energies (54 atoms, 12 k-points, bands at 6 k-points): 5.6 min on 16 vCPUs (AMD EPYC)."]}}